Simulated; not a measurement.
{"formula": "CsK4ReO6", "space_group": "C2/m", "property": "Bader charges", "method": {"name": "r²SCAN, with Bader's analysis of the density", "program": "our DFT code", "known_error": "In our tests on over 100 crystals, our DFT code's and VASP's mean charges of an element differed by 0.01 e in the median, and by about 0.3 e at most, in perchlorates, where our DFT code's match a calculation with all the electrons."}, "notes": ["A Bader charge is not an oxidation state: in a salt it's usually smaller, and in an alloy it also counts how the atoms share the space.", "Our own script averages the atoms' charges, and gives any maximum of the density on a bond between two like atoms of a non-metal or metalloid to those atoms.", "The values leave out spin–orbit coupling.", "The remaining notes are on the crystal's structure and ground state.", "The gap in r²SCAN is typically 20 to 30% too narrow, by our tests."], "values": {"mean_charges_e": {"Cs": 0.83, "K": 0.83, "Re": 3.07, "O": -1.21}, "mean_basin_volumes_Å3": {"Cs": 32.3, "K": 19.5, "Re": 8.9, "O": 15.6}}, "structure": {"cell": {"a": 6.487, "b": 10.853, "c": 6.292, "beta": 106.09}, "sites": [["Cs", "2a", 0, 0, 0], ["K", "4g", 0, 0.3413, 0], ["K", "4h", 0, 0.1662, 0.5], ["Re", "2d", 0, 0.5, 0.5], ["O", "4i", 0.3164, 0, 0.6891], ["O", "8j", 0.1708, 0.3763, 0.6779]], "relaxed_in": "r²SCAN", "starting_structure": "a calculated one from the Open Quantum Materials Database"}, "ground_state": {"method": "r²SCAN", "program": "our DFT code", "energy_above_hull_meV_per_atom": 15, "magnetic_order": "none"}, "run_times": {"this_property": ["Our DFT code, r²SCAN single point with Bader charges (12 atoms, 192 k-points): 31 s on 4 vCPUs (Intel Xeon)."]}}